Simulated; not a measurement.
{"formula": "La2YSi2", "space_group": "P4/mbm", "property": "orbital make-up of the electronic states", "method": {"name": "r²SCAN, with Löwdin's projections of the states", "program": "our DFT code", "known_error": "In our tests on 61 crystals, our DFT code and VASP agreed within 0.05 eV on a centre and 1 point on a share nine times in ten, but another choice of orbitals often changes a share by 10 to 60% of itself, and typically moves a centre by 0.1 eV, or by 0.3 for an early metal's d and 0.7 for a metal's p."}, "notes": ["Our DFT code projects the states on free atoms' orbitals, made orthogonal by Löwdin's method, and our own script averages over energy, so counts and shares are approximate.", "A shell's centre is the mean energy of the middle 80% of its filled states, over all its element's atoms, and its marks are the means around their 10% and 90% points. Its count includes its share of the bonds, so a formally empty shell has one too.", "Energies are from the Fermi level, and states are counted down to −12 eV, or −17 for La 5d, Y 4d and Si 3p. A shell may have gaps between its marks, so its centre is a mean and needn't be a level. Weight in a distant band can pull a mark far out, and the centre too.", "Densities of states are of both spins, and are converged to about 5%, except beside narrow peaks and in dips. Those at the Fermi level are averaged over about 0.1 eV, so beside a steep edge they take in its tail.", "The rest of the states lies in shells that aren't named, such as most elements' outer s, or in no orbital, as between the atoms. Most metals' empty p shells aren't projected on, so their neighbours' counts and shares take in part of that weight.", "The d shells of La and Y are wide enough to take in part of the neighbours' states, so their weight in the filled states and at the Fermi level can be too high.", "The f shell of La is empty in the free atom, so its count is mixed in from other states, and its weight in the filled states and at the Fermi level depends much on the projection.", "The remaining notes are on the crystal's structure and ground state.", "r²SCAN can give a metal moments that are too large, or that the real one lacks, and can choose the wrong order."], "caution": "The crystal's structure or ground state is in some doubt; see the notes after the results.", "structure": {"cell": {"a": 8.099, "c": 4.211}, "sites": [["La", "4g", 0.1391, 0.6391, 0], ["Y", "2b", 0, 0, 0.5], ["Si", "4h", 0.3337, 0.8337, 0.5]], "relaxed_in": "r²SCAN", "starting_structure": "a calculated one from the Alexandria database"}, "values": {"filled_shells": {"La 5d": {"electrons_per_atom": 2.2, "centre_eV": -1.91, "lower_mark_eV": -6.1, "upper_mark_eV": -0.5}, "La 4f": {"electrons_per_atom": 0.2, "centre_eV": -1.07, "lower_mark_eV": -3.6, "upper_mark_eV": -0.3}, "Y 4d": {"electrons_per_atom": 1.8, "centre_eV": -1.62, "lower_mark_eV": -5.7, "upper_mark_eV": -0.5}, "Si 3p": {"electrons_per_atom": 3.0, "centre_eV": -1.55, "lower_mark_eV": -2.8, "upper_mark_eV": -0.6}}, "states_at_the_fermi_level_per_eV_per_atom": 0.28, "mean_states_per_eV_per_atom_in_ranges_from_the_fermi_level": {"−1.5 to 0 eV": 0.95, "−0.3 to 0 eV": 0.28, "0 to 0.3 eV": 0.48, "0 to 1.5 eV": 0.77}, "shares_at_the_fermi_level_percent": {"Si 3p": 29, "La 5d": 27, "Y 4d": 27, "La 4f": 7, "the rest": 9}, "states_at_the_fermi_level_per_eV_per_atom_of_its_element": {"La 5d": 0.19, "La 4f": 0.051, "Y 4d": 0.38, "Si 3p": 0.21}}, "ground_state": {"method": "r²SCAN", "program": "our DFT code", "energy_above_hull_meV_per_atom": 42, "magnetic_order": "ferromagnetic", "kind_of_order_is_decided_in_this_method": false}, "notes_on_the_results": {"notes": ["Within 1.5 eV of the Fermi level the density of states, per eV and atom and averaged over about 0.1 eV, is highest (1.62) at −1.15 eV. It stays above half of that from −1.93 to −0.43 eV, which reaches beyond those 1.5 eV. Within 1.5 eV of the Fermi level it is lowest (0.23) at −0.05 eV.", "The remaining notes are on the crystal's structure and ground state.", "The crystal lies 42 meV per atom above another structure of this formula, one built by analogy with a form of La₂GdSi₂, in space group P4/mbm too but with its atoms arranged differently.", "The magnetic order is undecided, since the lowest states are too close to rank with confidence."]}, "run_times": {"this_property": ["Our DFT code, r²SCAN single point with density of states (10 atoms, 225 k-points, 1,024-point k-mesh for the density of states, spin-polarised): 31 s on 16 vCPUs (AMD EPYC)."]}}